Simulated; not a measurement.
{"material": "amorphous Si₅₈H₁₇N₁₅O₁₀ at 2.235 g/cm³", "nominal_atomic_percent": {"H": 17.0, "N": 15.0, "O": 10.0, "Si": 58.0}, "how_its_cells_were_made": "Learned potentials (NEPs) cooled 6 melts of about 113 atoms (starting temperature 3000 to 3400 K) at 6.6 to 7.5 K/ps, at the stated density. Of several coolings of each, the amorphous one of lowest energy was annealed by the learned potential PET-MAD. The amorphous ones were 6 from NEP89. VASP, in r²SCAN+rVV10 without spin, then relaxed each glass's atoms at 0 K. Springs hindered gas molecules from forming while it was hot, and O from bonding to C or H. The density is an input. So fast a quench leaves far more dangling bonds than a real film has, and the composition may really crystallise or unmix.", "cell": "Number 3 of 6. One cell's values scatter about the glass's.", "atoms_in_the_cell": {"H": 19, "N": 17, "O": 12, "Si": 66}, "structure": {"method": "A learned potential's quench, last relaxed in r²SCAN+rVV10 by our DFT code.", "cubic_cell_side_angstrom": 11.96, "positions_angstrom": {"H": [[11.53, 5.45, 0.3], [11.94, 4.91, 2.76], [10.8, 11.82, 5.41], [10.36, 5.3, 9.7], [9.25, 10.41, 8.34], [9.94, 7.6, 7.51], [1.63, 5.66, 8.29], [11.23, 3.45, 2.88], [3.03, 1.4, 1.08], [5.35, 2.53, 4.31], [11.25, 4.97, 5.82], [6.53, 7.4, 1.62], [10.79, 7.86, 10.04], [5.08, 2.27, 6.65], [9.57, 5.2, 2.06], [1.83, 6.39, 10.29], [3.15, 10.94, 10.48], [9.02, 4.4, 6.26], [8.73, 8.46, 1.46]], "N": [[11.78, 3.1, 7.63], [9.99, 3.33, 0.34], [9.78, 4.6, 9.25], [1.6, 1.94, 9.28], [6.77, 1.14, 8.21], [7.5, 2.38, 5.71], [9.1, 2.44, 8.0], [10.98, 2.02, 10.08], [8.38, 1.44, 10.64], [0.0, 3.96, 2.38], [5.99, 11.95, 5.79], [1.16, 0.41, 11.58], [1.92, 1.6, 6.46], [10.4, 0.52, 0.43], [7.07, 3.57, 9.75], [0.79, 3.15, 11.74], [10.42, 2.52, 5.32]], "O": [[1.55, 10.85, 6.4], [1.42, 10.48, 9.01], [11.9, 0.31, 7.85], [10.77, 9.89, 2.99], [0.03, 7.41, 6.07], [11.5, 9.57, 7.62], [1.02, 6.18, 3.81], [1.46, 9.18, 11.29], [10.76, 7.42, 3.74], [8.39, 8.68, 3.7], [0.98, 8.85, 4.13], [10.13, 9.22, 5.51]], "Si": [[4.81, 9.05, 7.24], [9.0, 11.6, 1.1], [6.73, 10.68, 10.19], [6.61, 11.32, 4.28], [3.7, 7.82, 5.58], [0.82, 1.7, 7.79], [7.05, 8.9, 4.66], [4.4, 1.61, 10.29], [2.53, 5.46, 3.7], [5.49, 0.14, 8.87], [6.61, 3.33, 4.5], [7.82, 2.1, 9.12], [7.62, 2.77, 2.47], [0.75, 0.92, 3.0], [2.63, 0.08, 5.97], [2.34, 9.7, 10.04], [11.51, 9.62, 1.48], [2.97, 5.02, 8.12], [4.14, 8.44, 9.38], [1.46, 8.25, 0.73], [8.58, 0.6, 3.25], [2.9, 3.09, 9.47], [10.49, 3.09, 8.77], [4.22, 10.42, 0.97], [7.06, 8.39, 7.07], [0.27, 7.44, 4.46], [8.2, 6.23, 11.33], [4.72, 6.19, 9.11], [9.87, 1.83, 11.37], [5.91, 1.89, 1.16], [6.27, 7.22, 0.16], [5.82, 5.27, 5.58], [5.83, 3.37, 11.05], [2.58, 9.31, 4.07], [2.02, 3.03, 5.4], [5.38, 9.21, 11.25], [1.79, 3.13, 3.04], [2.34, 6.18, 11.69], [2.39, 3.89, 11.7], [3.33, 8.54, 2.05], [0.04, 11.94, 0.92], [8.22, 9.46, 8.86], [7.33, 0.44, 11.66], [6.68, 6.09, 7.7], [6.35, 1.48, 6.58], [4.26, 6.36, 2.37], [4.72, 5.63, 11.42], [2.93, 0.26, 11.78], [11.71, 3.57, 5.95], [2.79, 11.71, 3.7], [9.38, 8.14, 10.49], [10.87, 8.41, 6.71], [5.49, 7.15, 4.24], [9.0, 2.91, 6.32], [8.04, 4.99, 9.39], [0.57, 10.79, 7.69], [3.45, 4.99, 5.84], [0.62, 1.81, 10.66], [9.97, 8.83, 3.94], [4.68, 11.3, 6.8], [9.44, 9.35, 0.51], [10.65, 0.99, 4.44], [11.54, 4.0, 0.6], [5.01, 11.92, 2.58], [3.61, 2.9, 1.51], [8.79, 4.39, 1.06]]}}, "density": {"method": "It's an input.", "g_per_cm3": 2.23}, "pressure": {"method": "The static pressure at that density, in r²SCAN+rVV10 by our DFT code.", "known_error": "It was within 1.5 GPa of VASP's in 19 films. It depends on the quench, and isn't a prediction of a deposited film's stress.", "gpa": 0.0}, "thermal_conductivity": {"method": "Calculated by the harmonic theory of Allen and Feldman, in r²SCAN+rVV10 without spin, by our plane-wave PAW DFT code. That relaxed the cell's atoms again at its volume, to 0.003 eV/Å, and found its force constants by perturbation theory, at 500 eV and the k-point (¼, ¼, ¼). They were interpolated to 4×4×4 wavevectors. The long-ranged forces of the Born charges are left out in this cell, where the filled and empty levels at that k-point, which may be a defect's, lie within 0.5 eV, and the levels there are smeared by 0.05 eV. A mode's diffusivity sums its couplings to the others by the heat flux, and we gave that sum's delta function a Gaussian's standard deviation of 1.2 meV, which is four spacings of the lower half of the modes. The modes have Bose–Einstein statistics, and the structure is frozen at every temperature. Anharmonicity, the long free paths of sound waves, any electrons' heat and a film's interfaces are left out.", "known_error": "It failed its check, and can read far too low. For 17 films of silicon nitride, silicon and carbon at room temperature, it gave a median 0.7 of the measured value, and 0.4 to 1.0 for eight in ten. It told them apart no better than one constant does. Hydrogenated silicon came out at a third of the measured value, and a bulk diamond-like carbon at under a tenth. Three carbon films read 0.8 to 1.5 at room temperature, and 0.4 to 0.9 at 100 K.", "at_300_k_w_per_m_k": 0.612, "along_x_y_and_z_at_300_k_w_per_m_k": [0.633, 0.559, 0.644], "by_temperature_w_per_m_k": {"100 K": 0.355, "150 K": 0.473, "200 K": 0.542, "250 K": 0.585, "300 K": 0.612, "400 K": 0.644, "500 K": 0.661, "600 K": 0.671}}, "run_times": ["r²SCAN+rVV10 relaxation, perturbation theory and Allen–Feldman sums in our DFT code (114 atoms): 759 s on 16 vCPUs (AMD EPYC)."]}